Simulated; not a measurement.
{"material": "amorphous TeO₂", "defect": "Ta in place of Te", "method": "These results are calculated by density functional theory, in the hybrid HSE06 unless a key names another functional. The film is modelled by 6 periodic cells, with no surface, which were chosen from 8 for a low energy and a wide gap. First the learned potential PET-MAD-S 1.6 quenched them from the melt at about 50 K/ps, with springs to keep hot anions from pairing. r²SCAN then aged each by keeping whichever of over 100 local disturbances lowered it, and r²SCAN+rVV10 relaxed it to zero stress. Plain r²SCAN then relaxed its atoms once more. Each site is a random Te atom of a cell. The film only relaxes about the defect, and isn't melted or annealed with it, so an impurity that was there during growth may be bonded otherwise. Our plane-wave PAW DFT code relaxed each charge at fixed volume and spin, first in r²SCAN (500 eV) from distorted starts and from the neighbouring charges' structures, and then in HSE06 (450 eV) from the best of those, at Γ. Spin–orbit coupling and zero-point motion are left out. Charged cells have Kumagai and Oba's correction, and vertical levels that of Gake et al., both in our own code, with the film's dielectric constants from perturbation theory in r²SCAN, at Γ in one to three of its cells.", "known_error": "In our tests, mostly on vacancies, H and main-group guests in oxides and nitrides, a site's thermodynamic level in HSE06 moved by 0.05 eV in VASP at the same structures (root mean square), by 0.2 in a cell four times as large, and by 0.2 with 60% more starts, which moved a mean of six sites by 0.1. Most hardly moved, and a few by 1 eV or more. Those starts moved HSE06's vertical levels by 0.4 eV, and formation energies in both HSE06 and r²SCAN by 0.2, apart from two sites in Si₃N₄. Where we compared them, HSE06's gaps of such cells lay from about 1.5 eV under measured ones (SiO₂ and AlN) to about 1 over (Nb₂O₅), so whether a level near an edge is in a real film's gap isn't settled.", "check_against_measurements": "In HSE06, eleven vertical levels in amorphous oxides were 0.9 eV from measured absorption, photoemission and detrapping energies (root mean square), which misses our bar of 0.6, though an absorption also has the attraction that these leave out. The error in a change was 1.2 eV, against 2.1 for predicting none. HSE06's thermodynamic levels in two silicate glasses failed against redox potentials in melts: under 80% of pairs were in order, and changes were worse than predicting none. A melt compensates each charge and these cells don't, and the errors follow the defect's charge, by about 1 eV for each unit.", "definitions": "A level is the Fermi level at which two relaxed charges are equal in energy, whatever barrier lies between them. A vertical level keeps the atoms of its first charge, and has no attraction between electron and hole. Each method's edges are its own highest filled and lowest empty levels of the same cell with nothing added. They can be tail states, and they and the film's own traps can lie on the miscoordinated atoms that a fast quench leaves. U is the level at which a charge gains an electron less that at which it loses one. It is given only at sites where every carrier is on or beside the defect, and the spin on the Ta changes in both steps with no bond between anions made or broken, so its mean needn't be the difference of the mean levels. A carrier counts as spread if under about half of it lies in a sphere of 15 atoms' volume. So small a cell can't hold a shallow, hydrogen-like state. A state with no unpaired electron is spin-restricted. Each method has its own state of each charge, which is the lowest that it found, except that one with a spread carrier has to be 0.7 eV lower to count, and one with a carrier trapped elsewhere 0.5 eV. Charges that weren't tried can be lower, as the film itself can trap further carriers. A bond is any contact within 0.45 Å of the covalent radii's sum that no third atom bridges at over 80°. Formation energies have the Fermi level at the method's own valence edge, and exchange atoms with bcc Ta and trigonal Te. They leave out what the glass itself gained, where undoing the defect shows a gain. If the Ta held all the change, its formal valence would be the charge plus 4.", "charges_tried": ["+1", "0", "−1"], "sites": 6, "levels": [{"charges": "+1/0", "above_valence_edge_in_hse06_ev": {"mean": 2.7, "standard_deviation": 0.21, "sites": 6}, "below_conduction_edge_in_hse06_ev": {"mean": 1.23, "standard_deviation": 0.17, "sites": 6}, "above_valence_edge_by_site_in_hse06_ev": [3.11, 2.7, 2.64, 2.54, 2.56, 2.63], "above_valence_edge_in_r2scan_ev": {"mean": 2.15, "standard_deviation": 0.21, "sites": 6}, "notes_on_hse06": ["At all 6 sites a carrier lies mainly on the film's atoms beyond the defect's first neighbours at charge 0, in a trap that the film has anyway or that the defect made."]}, {"charges": "0/−1", "above_valence_edge_in_hse06_ev": {"mean": 2.26, "standard_deviation": 0.19, "sites": 6}, "below_conduction_edge_in_hse06_ev": {"mean": 1.66, "standard_deviation": 0.17, "sites": 6}, "above_valence_edge_by_site_in_hse06_ev": [2.3, 2.26, 2.57, 2.33, 2.05, 2.08], "above_valence_edge_in_r2scan_ev": {"mean": 1.79, "standard_deviation": 0.13, "sites": 6}, "notes_on_hse06": ["At all 6 sites a carrier lies mainly on the film's atoms beyond the defect's first neighbours at charge 0 and −1, in a trap that the film has anyway or that the defect made."]}, {"charges": "+1/−1", "above_valence_edge_in_hse06_ev": {"mean": 2.48, "standard_deviation": 0.15, "sites": 6}, "below_conduction_edge_in_hse06_ev": {"mean": 1.44, "standard_deviation": 0.11, "sites": 6}, "above_valence_edge_by_site_in_hse06_ev": [2.7, 2.48, 2.6, 2.43, 2.3, 2.36], "above_valence_edge_in_r2scan_ev": {"mean": 1.97, "standard_deviation": 0.13, "sites": 6}, "notes_on_hse06": ["At all 6 sites a carrier lies mainly on the film's atoms beyond the defect's first neighbours at charge −1, in a trap that the film has anyway or that the defect made."]}], "states_in_hse06": [{"charge": "+1", "sites_where_it_is_the_lowest_of_the_charges_tried_somewhere_in_the_gap": 6, "sites_by_unpaired_electrons": {"0": 6}, "bonds_of_the_added_Ta": {"O": {"mean_number": 5.8, "mean_length_angstrom": 2.0}}, "formation_energy_in_r2scan_ev": {"mean": -7.79, "standard_deviation": 0.4, "sites": 6}}, {"charge": "0", "sites_by_where_its_carriers_lie": {"some trapped elsewhere in the film": 6}, "sites_where_it_is_the_lowest_of_the_charges_tried_somewhere_in_the_gap": 0, "sites_by_unpaired_electrons": {"1": 6}, "sites_by_element_with_most_spin": {"Te": 6}, "spin_on_the_added_Ta_where_the_state_has_unpaired_electrons": {"mean": 0.0, "standard_deviation": 0.0, "sites": 6}, "bonds_of_the_added_Ta": {"O": {"mean_number": 5.8, "mean_length_angstrom": 2.01}}, "formation_energy_in_r2scan_ev": {"mean": -5.63, "standard_deviation": 0.44, "sites": 6}}, {"charge": "−1", "sites_by_where_its_carriers_lie": {"some trapped elsewhere in the film": 6}, "sites_where_it_is_the_lowest_of_the_charges_tried_somewhere_in_the_gap": 6, "sites_by_unpaired_electrons": {"0": 6}, "bonds_of_the_added_Ta": {"O": {"mean_number": 5.5, "mean_length_angstrom": 1.97}}, "formation_energy_in_r2scan_ev": {"mean": -3.84, "standard_deviation": 0.55, "sites": 6}}], "film": {"cells": 6, "atoms_in_a_cell": {"O": 68, "Te": 34}, "atoms_of_all_its_cells_by_number_of_bonds_in_r2scan": {"O": {"1": 22, "2": 363, "3": 23}, "Te": {"3": 36, "4": 129, "5": 39}}, "density_in_r2scan_rvv10_g_per_cm3": 5.56, "static_dielectric_constant_in_r2scan": 26.13, "electronic_dielectric_constant_in_r2scan": 4.64, "gap_in_hse06_ev": 3.92, "gap_in_r2scan_ev": 3.1, "cells_found_to_trap_one_hole_stably_with_nothing_added_in_hse06": "6 of 6", "level_of_that_hole_above_valence_edge_in_hse06_ev": {"mean": 0.71, "standard_deviation": 0.07, "sites": 6}, "cells_found_to_trap_one_electron_stably_with_nothing_added_in_hse06": "6 of 6", "level_of_that_electron_above_valence_edge_in_hse06_ev": {"mean": 3.03, "standard_deviation": 0.13, "sites": 6}}, "run_times": ["a batch of r²SCAN relaxations in our DFT code, 125 runs (102 atoms): 14 to 606 s each on 16 vCPUs (AMD EPYC, Intel Xeon).", "a batch of HSE06 relaxations in our DFT code, 32 runs (102 atoms): 69 to 910 s each on 16 vCPUs (AMD EPYC)."]}